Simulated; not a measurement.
{"formula": "La4Rh7Ga6", "space_group": "Im-3m", "property": "plasma frequency and Fermi velocity", "method": {"name": "r²SCAN", "program": "The DFT code and BoltzTraP2 26.3.1", "known_error": "In our tests on 28 metals, its plasma frequencies missed the measured ones by 13% in the median and were mostly too high, most of all in the magnets Fe and FeSn, at 1.7 and 2.6 times the measured."}, "notes": ["BoltzTraP2 interpolated the bands from 84 irreducible k-points. The sums over the Fermi surface are at 300 K, without spin–orbit coupling. The plasma frequency is Drude's, unscreened. All electrons are taken to have one mean free path λ, which isn't calculated. Correlations that make electrons heavier are left out."], "structure": {"cell": {"a": 8.638}, "sites": [["La", "8c", 0.25, 0.25, 0.25], ["Rh", "2a", 0, 0, 0], ["Rh", "12d", 0.25, 0, 0.5], ["Ga", "12e", 0.3324, 0, 0]], "relaxed_in": "r²SCAN", "starting_structure": "a calculated one from the Alexandria database"}, "values": {"plasma_frequency_eV": 3.29, "rms_fermi_velocity_1e5_m_per_s": 3.97, "resistivity_times_mean_free_path_1e-16_ohm_m2": 18.9}, "ground_state": {"method": "r²SCAN", "program": "dft", "energy_above_hull_meV_per_atom": 91, "magnetic_order": "none"}, "notes_on_the_results": {"notes": ["On their own k-mesh, these sums have 0.50 states per eV and atom at the Fermi level."]}, "run_times": {"this_property": ["r²SCAN single point with band energies (17 atoms, 6×6×6 k-mesh, bands at 20 k-points): 35 s on 4 vCPUs (Intel Xeon).", "r²SCAN single point with band energies, 4 runs (17 atoms, 6×6×6 k-mesh): from 19 s (bands at 35 k-points) to 61 s (bands at 320 k-points) on 16 vCPUs (Intel Xeon), summing to 2.5 min.", "BoltzTraP2, band interpolation and Boltzmann transport, 3 runs (17 atoms): from 3 s (5 bands, 20 irreducible k-points) to 4 s (8 bands, 84 irreducible k-points) on 4 vCPUs (AMD EPYC), summing to 10 s.", "Together these used 43 vCPU-minutes."]}}